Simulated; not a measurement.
{"formula": "LaAl11", "space_group": "I4_1/amd", "property": "optical response and colour of a metal", "method": {"name": "r²SCAN", "program": "dft", "known_error": "In our tests on 21 metals, its reflectance near 633 nm missed the measured one by 4 percentage points in the median, but by 19 to 28 in copper, TiN and AuAl₂, and in an earlier test by 38 in VN."}, "notes": ["The spectrum is that of independent particles, without local fields or spin–orbit coupling. The free electrons' damping isn't calculated, but taken as 0.1 eV. The transitions between bands are smeared by 0.1 eV, and their lifetimes, which would smooth peaks and dips, are left out.", "A reflectance is a flat surface's at normal incidence, and the colour is that of its mirror reflection in daylight. They and ε are means over polarisations. The film is free-standing and has that mean ε, and the sunlight is AM1.5G. The sphere is far smaller than the wavelength, and a value for a range is a mean over photon energy.", "r²SCAN misplaces the f levels of La, so the transitions from or to them are unreliable.", "The lowest plasmon is taken as the first energy at which ε₁ rises through zero with an ε₂ under 2, or under 5 if that zero is sharp. The strongest peak of energy loss can lie far higher. Over 8 eV ε₁ often grazes zero, so the plasmon can be many eV wide, and another zero could have counted. Its energy hasn't been tested against measurement."], "values": {"unscreened_plasma_energy_of_free_electrons_eV": 5.36, "least_unscreened_plasma_energy_over_polarisations_eV": 5.04, "polarisation_of_plasmon_and_onset": "along c", "lowest_plasmon_eV": 14.43, "interband_onset_eV": null, "reflectance_percent": {"450 nm": 81, "550 nm": 83, "633 nm": 85, "650 nm": 86}, "permittivity_at_633_nm": {"ε1": -41, "ε2": 26}, "interband_ε2": {"0.5 eV": 247, "0.75 eV": 154, "1 eV": 103, "1.25 eV": 73, "1.5 eV": 53, "2 eV": 24, "3 eV": 11, "5 eV": 3.0}, "plasmonic_quality_−ε1/ε2_at_633_nm": 1.6, "colour_CIELAB": {"L*": 93, "a*": 1, "b*": 1, "C*": 2}, "sunlight_absorbed_by_an_opaque_piece_percent": 15, "daylight_through_a_10_nm_film_percent": 11, "width_of_hyperbolic_range_eV": 0.0, "absorption_of_a_small_sphere_in_water_um2_per_um3": {"400 to 700 nm": 5.6, "700 to 1350 nm": 1.2}, "mean_interband_ε2_from_800_to_2500_nm": 115}, "structure": {"origin_choice": 2, "cell": {"a": 10.958, "c": 7.231}, "sites": [["La", "4a", 0, 0.75, 0.125], ["Al", "4b", 0, 0.25, 0.375], ["Al", "8d", 0, 0, 0.5], ["Al", "32i", 0.1228, 0.0432, 0.181]], "relaxed_in": "r²SCAN", "starting_structure": "a calculated one from the Alexandria database"}, "ground_state": {"method": "r²SCAN", "program": "dft", "energy_above_hull_meV_per_atom": 36, "magnetic_order": "none"}, "notes_on_the_results": {"notes": ["The free electrons' plasma energy is 5.36 eV (5.0 across c and 6.0 along c). The plasmon is given for light polarised along c, where the crystal conducts best. With the transitions between bands, the lowest plasmon lies at 14.43 eV, where that polarisation's ε₁ rises through zero and ε₂, with the free electrons' part, is 0.07.", "For light polarised along c, the ε₂ of the transitions between bands is already over 1 at 0.3 eV, the lowest energy that is looked at, so no onset is given. A clear window, in which it stays under 1 just above the plasmon, is looked for only where the plasmon lies under 5 eV.", "The absorption of a small sphere of it in water has no strong, clear peak between 0.5 and 5 eV, but rises to 53 μm² per μm³ by 5 eV. The sphere's plasmon needs ε₁ near −3.5 and a small ε₂."]}, "run_times": {"this_property": ["r²SCAN single point with independent-particle optics (24 atoms, 160 k-points, 80-point k-mesh for the optics, 198 bands, k·p interpolation between the k-points): 47 s on 16 vCPUs (AMD EPYC)."]}}